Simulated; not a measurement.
{"fragment": "Si3H8", "formula": "Si3H8", "covered_by": "I*, 10 in the cell, or 6.5 a nm²", "face": "TaSi₂(10-12)", "about": "Part of a network of reactions for the thermal atomic layer deposition of TaSi2 on itself. The slab was cut from the crystal at rev-vdW-DF2's lattice (a = 4.800, c = 6.586 Å), and is 7.6 Å thick, with its lowest 52% of atoms held and Si outermost. In rev-vdW-DF2 it had the lowest surface energy of 24 endings of 6 low-index faces that aren't polar, each in its smallest cell, at chemical potentials midway between those of the film's equilibria with its two neighbouring solids. In rev-vdW-DF2's tests of this slab with Cl, CO and an adatom, a finer k-mesh than the energies' moved an energy of adsorption by up to 0.009 eV (0.6%), a wider cell (where the site was the same) by 0.01 eV (0.7%), and more held layers by 0.06 eV (3.8%), where the percentages are of those energies' mean size.", "method": "Plane-wave PAW DFT in our DFT code. rev-vdW-DF2 made the structures and vibrations, from starts that learned potentials proposed, and r²SCAN+rVV10, optB88-vdW and RPBE are single points on those structures. optB88-vdW is close kin to rev-vdW-DF2, so their agreement shows little. RPBE has no dispersion, so it binds large fragments too weakly, to the slab and to each other. A star marks what is adsorbed. Energies are electronic, with no zero-point energy unless they say so. PET-MAD ran with D3 dispersion. The slab is Ta27Si60, with its lowest 45 atoms held, in a cell of 1.53 nm² by 27.5 Å, with a dipole correction. Its k-mesh is 2×2 shifted for structures and 3×3 shifted for energies, which are extrapolated from a Gaussian smearing of 0.2 eV. Each energy had a search for lower electronic states. rev-vdW-DF2's also tested for a magnet, and the other methods have spin only where it found one. In a bond or a structure the slab's atoms are marked (s) and the layer's (l), and z is from the slab's highest atom under the layer alone. Atoms count as bonded within 1.22 times the sum of their covalent radii plus 0.1 Å, and hollows of different stacking aren't told apart. Wavenumbers are with the slab held still, so by the reduced mass the stretch of a bond to one of its atoms is too low, by up to about half where that atom is much the lighter. The layer is held still too, so the stretch of a heavy atom's bond to one of its light atoms can be several times too low. The layer's copies are spectators, and whatever the equation names is added to them. Every structure has that same count, which stay whole on the slab but are arranged anew, and its energy is taken against the layer alone, as its own search arranged it, which needn't be the lowest way. What is added can squeeze the spectators into the rest of a small cell, which can cost more than on a wide face at this coverage. Only a metal atom that is added, bare or in a complex, may bond to spectators, and not if one of its ligands is their like. Any other bond to one counts as another species, and so as another step. Whether such a layer would form, or last at a process's temperature, isn't tested here.", "the_layer_alone_in_rev-vdW-DF2": {"copies_by_their_bonds": {"I to 1 Si and 1 Ta": 5, "I to 1 Si": 4, "I to 1 Ta": 1}, "it_rebuilds_the_face": "It moves atoms of the slab by up to about 0.8 Å."}, "known_errors": ["Against 9 binding energies of H, O and small molecules on Ru, Rh and Ir, derived from measurements, the mean absolute error was 0.33 eV (29% of the mean size) in rev-vdW-DF2, 0.49 (43%) in r²SCAN+rVV10, 0.33 (29%) in optB88-vdW and 0.29 (25%) in RPBE. In rev-vdW-DF2, all of them were too strong. RPBE's error is mostly that of NH₃ and two alkanes, which it binds too weakly or not at all. In rev-vdW-DF2, 7 differences between them of over 0.2 eV (0.61 on average) were 25% off, and 100% had the right sign. So rev-vdW-DF2 missed our pass mark (0.2 eV and 25%, with differences under 50% off and 85% right in sign). Trends between faces are barely tested. No measured case had a halogen, a precursor or a large ligand, or was on Mo or a compound.", "That check is of clean faces. Among spectators only two values were checked, water's binding among O on Ru and CO's barrier to burning among O on Rh (with 0.44 of a layer, against the measured 0.5), and the mean absolute error was 0.18 eV (20% of the mean size) in rev-vdW-DF2, 0.33 (37%) in r²SCAN+rVV10, 0.18 (21%) in optB88-vdW and 0.27 (30%) in RPBE. These are too few for a pass.", "A lower arrangement may exist. A fragment that is no step's reactant has seldom had such a start.", "Of 161 random states and tops on covered faces, a search twice as long from another seed found one lower by over 0.1 eV for 29 (18%), by 1.12 eV at most, and only a higher one for 25. It found one for 1 of the 2 that had none.", "In 14 random cases with no spin in the narrower cells, VASP's r²SCAN+rVV10 gave the saddles' heights over their two ends within 0.008 eV of this program's on average (1.0% of their mean size), and 0.04 eV at worst."], "search": "The learned potential PET-MAD relaxed 56 starts, and then 32 changes to the lowest. The starts brought the free molecule down onto the layer or into a hole in it, or took its poses from the clean face, so a lower form may lie behind a barrier. One more had DFT's state on the clean face, held while the spectators settled. Some were set aside, as two spectators came within bonding distance (12 starts); it bonded to a spectator (3 starts); one of the slab's atoms left its site (2 starts); a spectator rose out of contact with the slab (1 start). Another learned potential relaxed the lowest again. DFT relaxed 7 of the proposed structures.", "reaction": "Si3H8(g) → Si3H8*", "its_energy_eV": {"covered": {"rev-vdW-DF2": -0.47, "r²SCAN+rVV10": -0.51, "optB88-vdW": -0.57, "RPBE": 0.21, "range": "0.78 eV, 177% of their mean size (0.10 eV without RPBE)", "signs": "differ, but only by RPBE's"}, "clean": {"rev-vdW-DF2": -1.15, "r²SCAN+rVV10": -1.23, "optB88-vdW": -1.01, "RPBE": -0.08}}, "rise_from_the_clean_face_eV": {"rev-vdW-DF2": 0.68, "r²SCAN+rVV10": 0.72, "optB88-vdW": 0.45, "RPBE": 0.29, "range": "0.43 eV, 80% of their mean size (0.27 eV without RPBE)", "signs": "agree"}, "entrance": {"about": "A rough estimate of what it costs to get through the layer. PET-MAD pressed the molecule through the layer onto the slab and lifted it off in several ways, and DFT relaxed only the highest point of the lowest one or two, with the height of its centre held and springs that keep its bonds from stretching far, which can raise it. A point whose layer then moved by over 0.8 Å is passed over, so the easiest way in may be lower. It lay 2.6 Å from the slab. That is no saddle, it includes any rearranging of the layer, and the factor has no entropy.", "above_the_free_molecule_eV": {"rev-vdW-DF2": 1.3, "r²SCAN+rVV10": 1.43, "optB88-vdW": 1.39, "RPBE": 3.26, "range": "1.96 eV, 106% of their mean size (0.13 eV without RPBE)", "signs": "agree"}, "°C": [200, 300, 400], "log10_Boltzmann_factor": {"rev-vdW-DF2": [-13.9, -11.5, -9.7], "r²SCAN+rVV10": [-15.2, -12.6, -10.7], "optB88-vdW": [-14.8, -12.2, -10.4], "RPBE": [-34.8, -28.7, -24.4], "range": [20.9, 17.2, 14.7], "range_without_RPBE": [1.3, 1.1, 1.0]}}, "in_rev-vdW-DF2": {"bonded": "it lies clear of the slab", "bonded_on_the_clean_face": "Si to 1 Si and 2 Ta; H to 1 Ta (×2)", "bonds_to_the_slab_Å": "none, and the nearest contact is 4.63 Å", "own_bonds_Å": {"Si1–H2": 1.49, "Si1–H3": 1.5, "Si1–H4": 1.49, "Si1–Si5": 2.35, "Si5–H6": 1.5, "Si5–H7": 1.5, "Si5–Si8": 2.35, "Si8–H9": 1.5, "Si8–H10": 1.5, "Si8–H11": 1.5}, "bader_charge_e": -0.02, "bader_charges_e": {"Si1": 1.92, "Si5": 1.29, "Si8": 1.93}, "work_function_eV": {"the_layer_alone": 4.92, "with_it": 4.88}, "wavenumbers_cm-1": "27 32 45 51 62 87 100 140 147 313 372 408 420 447 545 568 678 684 841 855 894 908 914 915 921 2126 2132 2136 2141 2146 2149 2151 2155", "to_the_nearest_spectators_Å": ["H9–I(l) 3.38", "H7–I(l) 3.73", "H7–I(l) 3.76"], "structure_Å": "Si1 0.00 0.00 5.13; H2 -0.05 1.49 5.12; H3 0.77 -0.45 3.93; H4 0.74 -0.45 6.35; Si5 -2.15 -0.94 5.10; H6 -2.92 -0.43 6.29; H7 -2.87 -0.50 3.87; Si8 -2.02 -3.28 5.24; H9 -0.97 -3.82 4.32; H10 -1.67 -3.66 6.64; H11 -3.33 -3.93 4.88; I(l) 1.15 -3.08 1.79; I(l) -3.07 2.99 2.56; I(l) -6.34 -0.96 2.47"}, "notes": ["Si3H8* is bound differently on the clean face (Si to 1 Si and 2 Ta; H to 1 Ta (×2)), so the two faces' values are of unlike states."], "doubts": ["Some of these results are doubtful; see the notes after them."], "notes_on_the_results": {"doubts": ["Si3H8*, with the layer, moves an atom of the slab by about 0.88 Å, so it doesn't simply lie on the face as that was cut.", "In rev-vdW-DF2 1 of 7 starts of Si3H8* didn't stay as they were. The lowest of those bonded to a spectator, or changed or pushed off one, 1.16 eV above the given state.", "On PET-MAD 12 of 56 starts of Si3H8* broke up, so it may split where it reaches the slab, as most of those starts put it in a ready hole in the layer. Its state is only the lowest that stayed whole.", "In rev-vdW-DF2 3 of 4 starts of Si3H8* on the clean face didn't stay as they were. The lowest of those became SiH3SiH2* + SiH2* + H*, 0.81 eV below the given state, which may be short-lived.", "On PET-MAD 12 of 48 starts of Si3H8* on the clean face broke up, so it may split as it lands. Its state is only the lowest that stayed whole."]}, "run_times": ["a search for a fragment's layers with the learned potential PET-MAD (103 atoms): 1,424 s on 16 vCPUs (AMD EPYC).", "anneals by molecular dynamics, and relaxations with a learned potential, and not DFT (97 atoms): 120 s on one shared H100.", "relaxations with a learned potential, and not DFT, 2 runs (97 to 108 atoms): 1 to 2 s each on one shared H100.", "rev-vdW-DF2 relaxation of a slab in our DFT code, 12 runs (97 to 108 atoms): 105 to 522 s each on 16 vCPUs (AMD EPYC, Intel Xeon).", "rev-vdW-DF2 single point on a slab in our DFT code, with a search for lower electronic states, 5 runs (97 to 108 atoms): 62 to 628 s each on 16 vCPUs (AMD EPYC).", "a search for a fragment's poses with the learned potential PET-MAD (98 atoms): 548 s on 16 vCPUs (AMD EPYC).", "a search for a fragment's poses among spectators with the learned potential PET-MAD (108 atoms): 962 s on 16 vCPUs (AMD EPYC).", "a search for spectators' places around a held fragment with the learned potential PET-MAD (108 atoms): 464 s on 16 vCPUs (Intel Xeon).", "r²SCAN+rVV10 single point on a slab in our DFT code, with a search for lower electronic states, 3 runs (97 to 108 atoms): 317 to 443 s each on 16 vCPUs (AMD EPYC).", "optB88-vdW single point on a slab in our DFT code, with a search for lower electronic states, 3 runs (97 to 108 atoms): 115 to 159 s each on 16 vCPUs (AMD EPYC).", "RPBE single point on a slab in our DFT code, with a search for lower electronic states, 3 runs (97 to 108 atoms): 93 to 123 s each on 16 vCPUs (AMD EPYC).", "rev-vdW-DF2 force constants of an adsorbate by finite differences in our DFT code, 2 runs (108 atoms): 1,041 to 1,201 s each on 16 vCPUs (AMD EPYC).", "rev-vdW-DF2 relaxation with a molecule's height held in our DFT code, with the learned potential PET-MAD choosing the steps (108 atoms): 228 s on 16 vCPUs (AMD EPYC)."]}